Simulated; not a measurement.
{"formula": "SbSI", "space_group": "Pnma", "property": "electric field gradients and quadrupole couplings", "method": {"name": "r²SCAN+rVV10", "program": "dft", "known_error": "In our tests on 74 crystals, 83 quadrupole couplings of various elements lay typically 10% from the measured ones, and within 25% four times in five, though small ones can be far off."}, "notes": ["The gradients are for atoms at rest. Vzz is the tensor's principal value of largest size. A coupling is the size of eQVzz/h, for the isotope's tabulated quadrupole moment Q (Stone, IAEA, INDC(NDS)-0833, 2021).", "Spin–orbit coupling is left out, which can move the gradients at and beside Sb and I. In our tests it moved some heavy elements' by next to nothing, and Bi's in Bi₂Se₃ by over half.", "The remaining notes are on the crystal's structure and ground state.", "The gap in r²SCAN+rVV10 is typically 20 to 30% too narrow, by our tests.", "With spin–orbit coupling a gap in r²SCAN+rVV10 is usually too narrow, so it needn't be nearer the real one than the gap without."], "caution": "Some of these results are doubtful; see the notes after them.", "values": {"sites": {"Sb": {"Vzz_1e21_V_per_m2": -20.0, "asymmetry": 0.09, "isotope": "121Sb", "quadrupole_coupling_size_MHz": 263, "highest_NQR_line_MHz": 78.8}, "S": {"Vzz_1e21_V_per_m2": -6.9, "asymmetry": 0.93, "isotope": "33S", "quadrupole_coupling_size_MHz": 11.6, "highest_NQR_line_MHz": 6.56}, "I": {"Vzz_1e21_V_per_m2": -32.3, "asymmetry": 0.51, "Vzz_axis": "at 87° to its shortest bond (to Sb)", "isotope": "127I", "quadrupole_coupling_size_MHz": 537, "highest_NQR_line_MHz": 154}}}, "structure": {"cell": {"a": 8.635, "b": 4.087, "c": 10.226}, "sites": [["Sb", "4c", 0.1172, 0.25, 0.1241], ["S", "4c", 0.3458, 0.25, 0.455], ["I", "4c", 0.0094, 0.25, 0.673]], "relaxed_in": "r²SCAN+rVV10", "starting_structure": "a calculated one from the Materials Project"}, "ground_state": {"method": "r²SCAN+rVV10", "program": "dft", "energy_above_hull_meV_per_atom": 0, "magnetic_order": "none"}, "notes_on_the_results": {"notes": ["By Löwdin's projections, I's p orbital along the axis of Vzz holds 1.91 electrons, and the two across it 1.67 each on average. These counts move charge from anions to cations, so they compare only between sites with like neighbours, and to about 0.03 electron. In our tests such counts followed large changes of a gradient, but not always those of about 10%.", "Where the asymmetry is near 1, Vzz's sign and axis say little.", "The remaining notes are on the crystal's structure and ground state.", "The crystal's relaxation began in space group Pna2_1 with 12 atoms in the primitive cell, and ended within 0.03 Å of the higher symmetry of space group Pnma.", "Only estimates put some other structures of this formula higher, so one may still be lower. They rest on stored DFT results in the DFT code's r²SCAN, shifted by a fit to the scale of the DFT code's r²SCAN+rVV10. Only the shift depends on structures that a learned potential relaxed."]}, "run_times": {"this_property": ["r²SCAN+rVV10 single point with electric field gradients (12 atoms, 120 k-points): 29 s on 4 vCPUs (AMD EPYC).", "r²SCAN+rVV10 single point (12 atoms, 120 k-points): 40 s on 4 vCPUs (AMD EPYC).", "Together these used 4.6 vCPU-minutes."]}}